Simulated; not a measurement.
{"formula": "MgTi3N", "space_group": "Pm-3m", "property": "electron–phonon coupling and superconductivity", "method": {"name": "Harmonic phonons and their coupling to the electrons by linear response in r²SCAN, without spin–orbit coupling, and then the isotropic Eliashberg equations, with an assumed μ* of 0.13, the conventional value (arXiv:cond-mat/9604124), which we take at the phonons' root mean square energy", "program": "dft", "known_error": "In our tests on 39 superconductors it gave 0.3 to 5.5 times the measured transition temperature, and typically 1.3 times, on 20 its λ was typically 1.5 times the value inferred from experiment, and a few metals that hardly superconduct, or don't, got transitions of up to 12 K."}, "notes": ["The mesh of phonons stands for a supercell 13 Å wide. The electrons' smearing of 0.4 eV, with which the phonons were calculated, can hide a weak charge-density wave. For the sums over the Fermi surface, the phonons and their coupling were interpolated onto a much denser mesh.", "A transition temperature of zero means that none was found down to 0.1 K.", "Our own script gets the gap at 0 K, which is Δ and not 2Δ, from the isotropic transition by Mitrović's fit, the coherence length from that gap, and the penetration depth from λ and the plasma energy, as means over directions for a crystal without defects."], "caution": "Some of these results are doubtful; see the notes after them.", "values": {"electron_phonon_coupling_lambda": 0.35, "lambda_by_the_element_that_moves": {"Mg": 0.04, "Ti": 0.28, "N": 0.03}, "three_lowest_branches_share_of_lambda_percent": 35, "most_strongly_coupled_share_of_the_zone_that_gives_half_of_lambda_percent": 41, "superconducting_temperature_K": 0.14, "superconducting_temperature_at_other_mu_star_K": {"0.10": 0.46, "0.16": 0}, "superconducting_temperature_anisotropic_K": 0.18, "superconducting_temperature_by_mcmillans_formula_K": 0.16, "superconducting_temperature_by_allen_and_dynes_formula_K": 0.16, "superconducting_gap_meV": 0.022, "london_penetration_depth_nm": 71, "coherence_length_nm": 2300, "sommerfeld_coefficient_with_phonon_enhancement_mJ_per_K2_per_mol_of_formula_units": 9.2, "states_of_both_spins_at_fermi_level_per_eV_per_atom": 0.58, "plasma_energy_eV": 3.2, "root_mean_square_fermi_speed_1e6_m_per_s": 0.32, "coupling_weighted_logarithmic_mean_phonon_energy_meV": 24, "coupling_weighted_root_mean_square_phonon_energy_meV": 30, "lambda_times_mean_square_phonon_energy_meV2": 310, "phonon_energy_below_which_half_of_lambda_lies_meV": 24, "highest_phonon_energy_meV": 75}, "structure": {"cell": {"a": 4.178}, "sites": [["Mg", "1a", 0, 0, 0], ["Ti", "3c", 0, 0.5, 0.5], ["N", "1b", 0.5, 0.5, 0.5]], "relaxed_in": "r²SCAN", "starting_structure": "a calculated one from the Open Quantum Materials Database"}, "ground_state": {"method": "r²SCAN", "program": "dft", "energy_above_hull_meV_per_atom": 97, "magnetic_order": "none"}, "notes_on_the_results": {"notes": ["The anisotropic transition temperature is from equations that let the gap vary over the Fermi surface, and follow the density of states away from the Fermi level. At a quarter of that temperature, the middle 90% of the states at the Fermi level have gaps of 0.015 to 0.036 meV, a spread of 84% of their mean. With a transition under 1 K, that spread is unsure, and isn't among the values.", "With an eighth of the points on the mesh for the Fermi surface, λ comes out within 1%, and the transition within 0.1 K. The full mesh's density of states is within 3% of the converged one. The phonons' own mesh wasn't refined. The phonons were calculated directly at none of the wavevectors that would double the primitive cell, so an instability there could be missed."]}, "run_times": {"this_property": ["r²SCAN single point, 2 runs (5 atoms): 2 s (128 k-points) and 5 s (1,372 k-points) on 4 vCPUs (Intel Xeon 6975P-C).", "r²SCAN relaxation (5 atoms, 500 k-points, 3 steps): 6 s on 4 vCPUs (Intel Xeon Platinum 8488C).", "r²SCAN DFPT electron–phonon coupling with its ground state, Boltzmann resistivity and Eliashberg equations (5 atoms, 9×9×9 k-mesh, 3×3×3 q-mesh, 24×24×24 fine k- and q-mesh): 2.1 min on 16 vCPUs (AMD EPYC).", "Together these used 34 vCPU-minutes."]}}